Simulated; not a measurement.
{"series": "B on O's site in MgO, at each charge, as a scatterer of heat", "what_changes": "the charge", "about": "These values are gathered from the members' own records, and the series may have further members that aren't given here. A pair of members is compared in the methods that have both. The methods disagree on it if two put it in opposite orders, each by more than any stated margin, and it's otherwise too close to tell if one is within that margin. Signs are counted likewise. A percentage is null where the mean size is within the margin. Agreement between methods doesn't show that they're right.", "quantities": [{"quantity": "the thermal resistivity that 1e20 defects per cm³ add at 300 K, in m K/kW", "methods_and_checks": ["Each value is from VASP's force constants in that method, our T-matrix for one defect, and phono3py's Boltzmann equation, with our own sum over the three lowest branches. HSE06 and PBEsol take part of their force constants from r²SCAN, so the three aren't independent. Scattering by free carriers is left out, and for dopants that give them the measured added resistivity is typically four times r²SCAN's. For other impurities r²SCAN's is typically off by a factor of 1.6, either way. Both missed our pass mark of 1.5. Defects nearly always lower the conductivity, so the tally of signs says little here."], "members": [{"member": "a charge of +3", "note": "In r²SCAN the guest has moved 1.8 Å off the site of the O that it replaces, so it isn't a plain substitution, and is more like an interstitial beside a vacancy.", "r²SCAN": 11.9, "HSE06": 11.9, "PBEsol": 12.7}, {"member": "a charge of 0", "r²SCAN": 3.69, "HSE06": 3.52, "PBEsol": 3.86}], "agreement": {"all methods": {"on_each_member's_sign": {"agree": 2, "disagree": 0}, "on_each_pair's_order": {"agree": 1, "disagree": 0}}, "HSE06 against r²SCAN": {"on_each_member's_sign": {"agree": 2, "disagree": 0}, "on_each_pair's_order": {"agree": 1, "disagree": 0}, "mean_difference": -0.085, "mean_absolute_difference_as_percent_of_the_mean_size": 1.1, "mean_absolute_difference_in_changes_between_members_as_percent_of_their_mean_size": 2.1}, "PBEsol against r²SCAN": {"on_each_member's_sign": {"agree": 2, "disagree": 0}, "on_each_pair's_order": {"agree": 1, "disagree": 0}, "mean_difference": 0.485, "mean_absolute_difference_as_percent_of_the_mean_size": 6.2, "mean_absolute_difference_in_changes_between_members_as_percent_of_their_mean_size": 7.7}}}, {"quantity": "the fall in the conductivity, as a mean over directions, at 300 K with 1e20 defects per cm³, in per cent", "methods_and_checks": ["Each value is from VASP's force constants in that method, our T-matrix for one defect, and phono3py's Boltzmann equation, with our own sum over the three lowest branches. HSE06 and PBEsol take part of their force constants from r²SCAN, so the three aren't independent. Scattering by free carriers is left out, and for dopants that give them the measured added resistivity is typically four times r²SCAN's. For other impurities r²SCAN's is typically off by a factor of 1.6, either way. Both missed our pass mark of 1.5. Defects nearly always lower the conductivity, so the tally of signs says little here."], "members": [{"member": "a charge of +3", "note": "In r²SCAN the guest has moved 1.8 Å off the site of the O that it replaces, so it isn't a plain substitution, and is more like an interstitial beside a vacancy.", "r²SCAN": 37.5, "HSE06": 37.9, "PBEsol": 39.1}, {"member": "a charge of 0", "r²SCAN": 15.7, "HSE06": 15.3, "PBEsol": 16.3}], "agreement": {"margin": 1.0, "all methods": {"on_each_member's_sign": {"agree": 2, "disagree": 0}, "on_each_pair's_order": {"agree": 1, "disagree": 0}}, "HSE06 against r²SCAN": {"on_each_member's_sign": {"agree": 2, "disagree": 0}, "on_each_pair's_order": {"agree": 1, "disagree": 0}, "mean_difference": 0.0, "mean_absolute_difference_as_percent_of_the_mean_size": 1.5, "mean_absolute_difference_in_changes_between_members_as_percent_of_their_mean_size": 3.7}, "PBEsol against r²SCAN": {"on_each_member's_sign": {"agree": 2, "disagree": 0}, "on_each_pair's_order": {"agree": 1, "disagree": 0}, "mean_difference": 1.1, "mean_absolute_difference_as_percent_of_the_mean_size": 4.1, "mean_absolute_difference_in_changes_between_members_as_percent_of_their_mean_size": 4.6}}}, {"quantity": "the guest's mean stiffness against being moved alone, as a change in per cent from that of the atom that it replaces", "methods_and_checks": ["Each value is from VASP's force constants in that method, our T-matrix for one defect, and phono3py's Boltzmann equation, with our own sum over the three lowest branches. HSE06 and PBEsol take part of their force constants from r²SCAN, so the three aren't independent. Scattering by free carriers is left out, and for dopants that give them the measured added resistivity is typically four times r²SCAN's. For other impurities r²SCAN's is typically off by a factor of 1.6, either way. Both missed our pass mark of 1.5."], "members": [{"member": "a charge of +3", "note": "In r²SCAN the guest has moved 1.8 Å off the site of the O that it replaces, so it isn't a plain substitution, and is more like an interstitial beside a vacancy.", "r²SCAN": 95.0, "HSE06": 104.0, "PBEsol": 106.0}, {"member": "a charge of 0", "r²SCAN": 10.0, "HSE06": 9.0, "PBEsol": 12.0}], "agreement": {"margin": 2.0, "all methods": {"on_each_member's_sign": {"agree": 2, "disagree": 0}, "on_each_pair's_order": {"agree": 1, "disagree": 0}}, "HSE06 against r²SCAN": {"on_each_member's_sign": {"agree": 2, "disagree": 0}, "on_each_pair's_order": {"agree": 1, "disagree": 0}, "mean_difference": 4.0, "mean_absolute_difference_as_percent_of_the_mean_size": 9.5, "mean_absolute_difference_in_changes_between_members_as_percent_of_their_mean_size": 11.8}, "PBEsol against r²SCAN": {"on_each_member's_sign": {"agree": 2, "disagree": 0}, "on_each_pair's_order": {"agree": 1, "disagree": 0}, "mean_difference": 6.5, "mean_absolute_difference_as_percent_of_the_mean_size": 12.4, "mean_absolute_difference_in_changes_between_members_as_percent_of_their_mean_size": 10.6}}}]}